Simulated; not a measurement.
{"formula": "NdPdGe2", "space_group": "Cmcm", "property": "optical response and colour of a metal", "method": {"name": "r²SCAN", "program": "our DFT code", "known_error": "In our tests on 21 metals, its reflectance near 633 nm missed the measured one by 4 percentage points in the median, but by 19 to 28 in copper, TiN and AuAl₂, and in an earlier test by 38 in VN."}, "notes": ["The spectrum is that of independent particles, without local fields or spin–orbit coupling. The free electrons' damping isn't calculated, but taken as 0.1 eV. The transitions between bands are smeared by 0.1 eV, and their lifetimes, which would smooth peaks and dips, are left out.", "A reflectance is a flat surface's at normal incidence, and the colour is that of its mirror reflection in daylight. They and ε are means over polarisations. The film is free-standing and has that mean ε, and the sunlight is AM1.5G. The sphere is far smaller than the wavelength, and a value for a range is a mean over photon energy.", "The 4f electrons of Nd are held in the core, so every transition from or to them is missing.", "The lowest plasmon is taken as the first energy at which ε₁ rises through zero with an ε₂ under 2, or under 5 if that zero is sharp. The strongest peak of energy loss can lie far higher. Over 8 eV ε₁ often grazes zero, so the plasmon can be many eV wide, and another zero could have counted. Its energy hasn't been tested against measurement.", "The remaining notes are on the crystal's structure and ground state.", "Nd is calculated as trivalent, with its 4f electrons held in the core, so their moment and levels are left out. Its PAW file is pslibrary's, regenerated with an added f projector that was set by agreement with VASP."], "structure": {"cell": {"a": 4.3, "b": 17.311, "c": 4.395}, "sites": [["Nd", "4c", 0, 0.1073, 0.25], ["Pd", "4c", 0, 0.3236, 0.25], ["Ge", "4c", 0, 0.4644, 0.25], ["Ge", "4c", 0, 0.7481, 0.25]], "relaxed_in": "r²SCAN", "starting_structure": "a calculated one from the Materials Project"}, "values": {"unscreened_plasma_energy_of_free_electrons_eV": 4.59, "least_unscreened_plasma_energy_over_polarisations_eV": 3.31, "polarisation_of_plasmon_and_onset": "along a", "lowest_plasmon_eV": 15.38, "interband_onset_eV": null, "reflectance_percent": {"450 nm": 49, "550 nm": 52, "633 nm": 53, "650 nm": 53}, "permittivity_at_633_nm": {"ε1": 0.47, "ε2": 17}, "interband_ε2": {"0.5 eV": 45, "0.75 eV": 42, "1 eV": 33, "1.25 eV": 26, "1.5 eV": 16, "2 eV": 17, "3 eV": 12, "5 eV": 8.5}, "colour_CIELAB": {"L*": 77, "a*": 0, "b*": 2, "C*": 2}, "sunlight_absorbed_by_an_opaque_piece_percent": 42, "daylight_through_a_10_nm_film_percent": 27, "width_of_hyperbolic_range_eV": 0.0, "absorption_of_a_small_sphere_in_water_um2_per_um3": {"400 to 700 nm": 17, "700 to 1350 nm": 6.2}, "mean_interband_ε2_from_800_to_2500_nm": 32}, "ground_state": {"method": "r²SCAN", "program": "our DFT code", "energy_above_hull_meV_per_atom": 6, "magnetic_order_without_4f_moments": "none"}, "notes_on_the_results": {"notes": ["The free electrons' plasma energy is 4.59 eV (5.2 along a, 3.3 along b and 5.0 along c). The plasmon is given for light polarised along a, where the crystal conducts best. That polarisation's ε₁ first rises through zero at 1.71 eV, but with an ε₂ of 13 that is too damped to count as a plasmon. The lowest zero that is sharp, or has little loss, is the plasmon at 15.38 eV.", "For light polarised along a, the ε₂ of the transitions between bands is already over 1 at 0.3 eV, the lowest energy that is looked at, so no onset is given. A clear window, in which it stays under 1 just above the plasmon, is looked for only where the plasmon lies under 5 eV.", "At 633 nm, by axis, ε is 2.4 + 14i along a, 7.8 + 22i along b and −8.8 + 15i along c. Depending on the polarisation, it reflects 45% along a, 51% along b and 63% along c, a contrast of 18 points.", "The absorption of a small sphere of it in water has no strong, clear peak between 0.5 and 5 eV, but rises to 56 μm² per μm³ by 5 eV. The sphere's plasmon needs ε₁ near −3.5 and a small ε₂.", "From 1.26 eV to 3.39 eV, ε₁ is negative for one polarisation and positive for another, and that is the widest of several such stretches. But to count as hyperbolic it has to be larger in size than ε₂ in both, and no such range is 0.05 eV wide. Within that stretch it comes nearest at 1.60 eV, where ε is −1.8 + 12i along a, 11 + 15i along b and −18 + 21i along c."]}, "run_times": {"this_property": ["Our DFT code, r²SCAN single point with independent-particle optics (8 atoms, 384 k-points, 68 empty bands): 35 min on 4 vCPUs (AMD EPYC)."]}}